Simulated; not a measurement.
{"formula": "Ca2FeIr4Si3", "space_group": "P-4m2", "property": "relaxed structure and formation energy", "method": {"name": "r²SCAN", "program": "our DFT code", "known_error": "On magnetic metals in our tests, it missed measured formation enthalpies by 0.08 eV per atom and volumes by 2% on average. Its competing phases and elements may have used any of our builds. Put on one zero, their energies agreed within 0.13 meV per atom in nine of ten, but about one magnetic run in fifty ended in another state."}, "notes": ["A learned potential took the relaxation's first steps, and DFT finished it. No distortion of lower symmetry was looked for, except any that an order of spins or orbitals brings, so the crystal may be unstable against one.", "The values with spin–orbit coupling rest on a further run, with no atom moved and the spins started along c. All the others leave it out. In our tests on six compounds, our DFT code and VASP differed by 0.01 eV per atom on average in the coupling's effect on the formation energy.", "The hull is built from a list of measured and predicted phases of these elements, in the same method. Most of those were relaxed by a learned potential and then loosely by DFT, which in a few left the potential's cell as it was.", "In our tests the cohesive energies of 22 transition metals missed by 0.4 eV per atom on average, and a compound carries its elements' errors in proportion.", "The states at the Fermi level are averaged over about 0.1 eV.", "A label such as Ir1 counts that element's sites, in the structure's order.", "Our list of phases has no other structure of this formula, so none was compared.", "r²SCAN puts the magnetic metals Cr, Fe and Co too low in energy beside many of their compounds, so one that has been made can seem unstable, most of all where that element is among its competing phases. In our tests, the formation energies of CoSb, Co₂P, Zr₂Co, HfCo₂, FeGe, FeSi and Cr₃Si lay about 0.1 to 0.2 eV per atom above measured ones, but those of Pt's alloys with Cr or Fe (CrPt₃, FePt, FePt₃ and Fe₃Pt) lay about as far below.", "r²SCAN can give a metal moments that are too large, or that the real one lacks, and can choose the wrong order."], "structure": {"cell": {"a": 4.115, "c": 9.905}, "sites": [["Ca", "2g", 0, 0.5, 0.2516], ["Fe", "1a", 0, 0, 0], ["Ir", "1c", 0.5, 0.5, 0.5], ["Ir", "1d", 0, 0, 0.5], ["Ir", "2g", 0, 0.5, 0.8688], ["Si", "1b", 0.5, 0.5, 0], ["Si", "2g", 0, 0.5, 0.6265]], "relaxed_in": "r²SCAN", "before_relaxation": {"source": "a calculated one from the Alexandria database", "space_group": "P-4m2", "cell": {"a": 4.121, "c": 10.045}, "sites": [["Ca", "2g", 0, 0.5, 0.2489], ["Fe", "1a", 0, 0, 0], ["Ir", "1c", 0.5, 0.5, 0.5], ["Ir", "1d", 0, 0, 0.5], ["Ir", "2g", 0, 0.5, 0.8671], ["Si", "1b", 0.5, 0.5, 0], ["Si", "2g", 0, 0.5, 0.6267]]}}, "values": {"formation_energy_eV_per_atom": -0.854, "energy_above_hull_meV_per_atom": 0, "cohesive_energy_eV_per_atom": 5.99, "band_gap_eV": 0.0, "states_at_fermi_level_per_eV_per_atom": 0.32, "unenhanced_sommerfeld_coefficient_mJ_per_K2_per_mol_of_atoms": 0.75, "density_g_per_cm3": 9.79, "volume_Å3_per_atom": 16.77, "magnetic_order": "antiferromagnetic", "kind_of_order_is_decided_in_this_method": true, "net_moment_μB_per_formula_unit": 0.0, "formation_energy_with_spin_orbit_eV_per_atom": -0.836, "band_gap_with_spin_orbit_eV": 0.0, "states_at_fermi_level_with_spin_orbit_per_eV_per_atom": 0.34, "dimensions_of_bonding": 3, "is_polar": false, "nearest_neighbours_Å": {"Ir–Si": 2.4, "Fe–Ir": 2.43, "Ca–Ir": 3.14}, "neighbours": {"Ca": "8 Ir (4 at 3.14 and 4 at 3.21 Å), 6 Si (4 at 3.15 and 2 at 3.23 Å) and 2 Fe at 3.23 Å [1 more Si at 3.71 Å]", "Fe": "4 Ir at 2.43 Å, 4 Si at 2.91 Å and 4 Ca at 3.23 Å", "Ir1 and Ir2": "4 Si at 2.41 Å, 4 Ir at 2.91 Å and 4 Ca at 3.21 Å", "Ir3": "3 Si (1 at 2.40 and 2 at 2.43 Å), 2 Fe at 2.43 Å and 4 Ca at 3.14 Å", "Si1": "4 Ir at 2.43 Å, 4 Fe at 2.91 Å and 4 Ca at 3.23 Å [distorted cuboctahedron]", "Si2": "5 Ir (1 at 2.40 and 4 at 2.41 Å) and 4 Ca at 3.15 Å [1 more Ca at 3.71 Å]"}, "shortest_distances_of_other_pairs_Å": {"Si–Si": 3.84}, "lowest_mixture_of_other_formulas": [{"formula": "CaIr2Si2", "space_group": "I4/mmm", "share_of_atoms": 0.708, "formation_energy_eV_per_atom": -1.022, "structure_is_by_analogy": true}, {"formula": "Fe3Ir", "space_group": "P4/mmm", "share_of_atoms": 0.133, "formation_energy_eV_per_atom": -0.164, "structure_is_by_analogy": true}, {"formula": "Ca2Ir2Si", "space_group": "C2/c", "share_of_atoms": 0.083, "formation_energy_eV_per_atom": -0.807, "structure_is_from": "the Materials Project"}, {"formula": "CaIr2", "space_group": "P6_3/mmc", "share_of_atoms": 0.075, "formation_energy_eV_per_atom": -0.545, "structure_is_by_analogy": true}], "energy_above_that_mixture_meV_per_atom": 0}, "notes_on_the_results": {"notes": ["The formation energy is relative to fcc Ca, ferromagnetic bcc Fe, fcc Ir and diamond Si."]}, "run_times": {"relaxation_and_ground_state": ["The learned potential PET-OMat, first guess at the structure, which DFT may not use (10 atoms): 10 s on 4 vCPUs (AMD EPYC).", "Our DFT code, r²SCAN single point, 4 runs (10 atoms): from 16 s (256 k-points, light settings) to 30 s (324 k-points, spin-polarised, light settings) on 4 vCPUs (AMD EPYC), summing to 85 s.", "Our DFT code, r²SCAN single point, 8 runs (spin-polarised): from 16 s (20 atoms, 128 k-points, light settings) to 36 s (40 atoms, 81 k-points, light settings) on 16 vCPUs (AMD EPYC), summing to 3.1 min.", "Our DFT code, r²SCAN relaxation, 2 runs (spin-polarised, 5 steps): 17 s (10 atoms, 256 k-points) and 33 s (20 atoms, 147 k-points) on 16 vCPUs (AMD EPYC).", "Our DFT code, r²SCAN single point with band energies (20 atoms, 288 k-points, bands at 91 k-points, spin-polarised): 79 s on 16 vCPUs (AMD EPYC).", "Our DFT code, r²SCAN single point with density of states (20 atoms, 75 k-points, 600-point k-mesh for the density of states, spin-polarised): 40 s on 16 vCPUs (AMD EPYC).", "Our DFT code, r²SCAN+SOC single point with density of states (20 atoms, 75 k-points, 600-point k-mesh for the density of states): 64 s on 16 vCPUs (AMD EPYC).", "Together these used 2.0 vCPU-hours."]}}